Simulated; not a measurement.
{"formula": "SrIr2In9", "space_group": "P6/mmm", "property": "Bader charges", "method": {"name": "r²SCAN, with Bader's analysis of the density", "program": "our DFT code", "known_error": "In our tests on over 100 crystals, our DFT code's and VASP's mean charges of an element differed by 0.01 e in the median, and by about 0.3 e at most, in perchlorates, where our DFT code's match a calculation with all the electrons."}, "notes": ["Sites are numbered by element in the order of the structure's list, and are given only where an element's atoms differ by 0.05 e or more.", "A Bader charge is not an oxidation state: in a salt it's usually smaller, and in an alloy it also counts how the atoms share the space.", "Our own script averages the atoms' charges, and gives any maximum of the density on a bond between two like atoms of a non-metal or metalloid to those atoms.", "Electrons between the atoms, as in an electride, count as an atom's unless the density has a maximum there.", "The values leave out spin–orbit coupling."], "values": {"mean_charges_e": {"Sr": 1.43, "Ir": -1.34, "In": 0.14}, "charges_of_unlike_sites_e": {"In1": 0.4, "In2": 0.01}, "mean_basin_volumes_Å3": {"Sr": 24.2, "Ir": 23.3, "In": 24.8}}, "structure": {"cell": {"a": 8.928, "c": 4.255}, "sites": [["Sr", "1a", 0, 0, 0], ["Ir", "2c", "1/3", "2/3", 0], ["In", "3f", 0.5, 0, 0], ["In", "6m", 0.2055, 0.411, 0.5]], "relaxed_in": "r²SCAN", "starting_structure": "a calculated one from the Alexandria database"}, "ground_state": {"method": "r²SCAN", "program": "our DFT code", "energy_above_hull_meV_per_atom": 8, "magnetic_order": "none"}, "run_times": {"this_property": ["Our DFT code, r²SCAN single point with Bader charges (12 atoms, 432 k-points): 70 s on 4 vCPUs (Intel Xeon)."]}}